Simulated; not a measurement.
{"formula": "Ba5Sb2OSe", "space_group": "P4/mmm", "property": "Seebeck coefficient against doping and temperature", "of": {"carriers": "electrons"}, "method": {"name": "Boltzmann equation at a constant relaxation time, on HSE06's bands with spin–orbit coupling", "program": "The DFT code and BoltzTraP2 26.3.1", "known_error": "In our tests on 16 doped crystals with gaps under 1 eV in r²SCAN, it missed 66 measured coefficients by 20 μV/K in the median, and nine in ten by under 70. Our tests had bands that were fitted to HSE06's levels at fewer k-points. Our checks add no k-points between the lines that a note describes, so a value can occasionally be off by several times what they show, above all where many bands cross near an edge, as in a supercell."}, "notes": ["Each mass is that of one parabolic band with as many electrons and the same conductivity or Seebeck coefficient.", "The values without an axis are for grains of all orientations side by side.", "While one sign of carrier conducts, the coefficient depends on how the relaxation time changes with energy, and not on its length. The second set of values has scattering in proportion to the density of states, which in doped crystals missed measurements by more, nearly always falling short, and sometimes had the wrong sign.", "Doping only moves the Fermi level in the static crystal's bands, which is crude at 10²¹ per cm³. Phonon drag and polarons are left out, and whether the crystal can be so doped or so heated isn't calculated.", "The remaining notes are on the crystal's structure and ground state.", "Without spin–orbit coupling, a narrow gap in r²SCAN+rVV10 of a compound of Sb, Te, Hg or Tl can be too wide as well as too narrow.", "With spin–orbit coupling a gap in r²SCAN+rVV10 is usually too narrow, so it needn't be nearer the real one than the gap without."], "caution": "Some of these results are doubtful; see the notes after them.", "structure": {"cell": {"a": 5.152, "c": 12.444}, "sites": [["Ba", "1a", 0, 0, 0], ["Ba", "2e", 0, 0.5, 0.5], ["Ba", "2h", 0.5, 0.5, 0.2518], ["Sb", "2g", 0, 0, 0.2925], ["O", "1d", 0.5, 0.5, 0.5], ["Se", "1c", 0.5, 0.5, 0]], "relaxed_in": "r²SCAN+rVV10", "starting_structure": "a calculated one from the Alexandria database"}, "values": {"net_doping_per_cm3": [1e+18, 1e+19, 1e+20, 1e+21], "seebeck_coefficient_microvolt_per_K": {"300 K": [-346, -163, -46, null], "600 K": [-440, -248, -97, null], "900 K": [-500, -316, -157, -100]}, "seebeck_coefficient_with_scattering_by_density_of_states_microvolt_per_K": {"300 K": [-296, -118, -15, null], "600 K": [-382, -190, -36, null], "900 K": [-428, -240, -66, 29]}, "seebeck_coefficient_by_axis_microvolt_per_K": {"a": {"300 K": [-345, -162, -47, null], "600 K": [-440, -247, -97, null], "900 K": [-498, -314, -154, -100]}, "c": {"300 K": [-352, -169, -40, null], "600 K": [-446, -254, -101, null], "900 K": [-523, -332, -181, -98]}}, "conductivity_over_relaxation_time_1e18_per_ohm_m_s": {"300 K": [0.099, 0.96, 7.5, null], "600 K": [0.088, 0.86, 6.9, null], "900 K": [0.076, 0.73, 6.1, 35]}, "conductivity_over_relaxation_time_by_axis_1e18_per_ohm_m_s": {"a": {"300 K": [0.13, 1.3, 9.9, null], "600 K": [0.12, 1.1, 9.2, null], "900 K": [0.1, 0.97, 8.1, 43]}, "c": {"300 K": [0.032, 0.31, 2.7, null], "600 K": [0.029, 0.29, 2.4, null], "900 K": [0.026, 0.26, 2.3, 19]}}, "undoped_seebeck_coefficient_microvolt_per_K": {"600 K": -23, "900 K": -38}, "undoped_seebeck_coefficient_with_scattering_by_density_of_states_microvolt_per_K": {"600 K": -193, "900 K": -128}, "undoped_seebeck_coefficient_by_axis_microvolt_per_K": {"a": {"600 K": 26, "900 K": -4}, "c": {"600 K": -704, "900 K": -458}}, "undoped_conductivity_over_relaxation_time_1e18_per_ohm_m_s": {"600 K": 0.00034, "900 K": 0.012}, "undoped_conductivity_over_relaxation_time_by_axis_1e18_per_ohm_m_s": {"a": {"600 K": 0.00048, "900 K": 0.017}, "c": {"600 K": 6.8e-05, "900 K": 0.0027}}, "undoped_carriers_of_each_sign_per_cm3": {"600 K": 2000000000000000.0, "900 K": 8.6e+16}, "fermi_level_above_the_conduction_band_bottom_eV": {"300 K": [-0.04, 0.04, 0.21, null], "600 K": [-0.14, -0.01, 0.19, null], "900 K": [-0.26, -0.08, 0.15, 0.47]}, "conductivity_mass_in_electron_masses": {"300 K": [0.28, 0.29, 0.38, null], "600 K": [0.32, 0.33, 0.41, null], "900 K": [0.38, 0.38, 0.46, 0.8]}, "seebeck_mass_in_electron_masses": {"300 K": [0.32, 0.32, 0.33, null], "600 K": [0.33, 0.33, 0.37, null], "900 K": [0.38, 0.39, 0.47, 1.2]}, "highest_power_factor_over_relaxation_time_1e10_W_per_m_K2_s": {"300 K": 7.0, "600 K": 20, "900 K": 35}, "doping_at_that_power_factor_per_cm3": {"300 K": 8e+20, "600 K": 1e+21, "900 K": 1e+21}, "seebeck_coefficient_at_that_power_factor_microvolt_per_K": {"300 K": -45, "600 K": -74, "900 K": -100}, "with_a_coefficient_of_at_least_100_microvolt_per_K": {"highest_power_factor_over_relaxation_time_1e10_W_per_m_K2_s": {"300 K": 2.6, "600 K": 6.8}, "doping_at_that_power_factor_per_cm3": {"300 K": 1e+19, "600 K": 5e+19}, "seebeck_coefficient_at_that_power_factor_microvolt_per_K": {"300 K": -137, "600 K": -137}}, "gap_of_these_bands_eV": 0.94}, "ground_state": {"method": "r²SCAN+rVV10", "program": "dft", "energy_above_hull_meV_per_atom": 51, "magnetic_order": "none"}, "notes_on_the_results": {"notes": ["HSE06's levels were calculated at every k-point. A rough fit to them, from r²SCAN's bands, served only to choose the first of those k-points.", "The bands have a gap of 0.94 eV, against a gap of 0.72 eV in r²SCAN with spin–orbit coupling.", "The sums count the calculated bands' states within 1.2 eV of the band edges, with BoltzTraP2's limit on the Fermi function's argument (fd._FD_XMAX) set to 60. For the second set, our script finds the mean squared velocity at each energy in bins of 0.005 meV, on up to eight randomly shifted k-meshes.", "BoltzTraP2 interpolated the bands from 130 k-points that symmetry leaves distinct, and misses further points near the edges by about 1 meV. The crystal's lattice planes lie up to 12.4 Å apart, so each k-point near a band edge was put on a line of 12 across the zone, at right angles to those planes. As a check, the sums were repeated with lines of half as many, and with a Fourier series that is smoother from one line to the next, each time with other random shifts. That changes the given tables of Seebeck coefficients and conductivities by 3% or less, with a coefficient's size taken as at least 86 μV/K and at most 500.", "The undoped values hang on the gap, and the coefficient above all on the assumption that electrons and holes have the same relaxation time. At 600 and 900 K they hold only for a perfect crystal, since a real one's defects can outnumber so few carriers. At 300 K so few carriers cross the gap that they aren't given.", "A null Seebeck coefficient at one doping is where the Fermi level would lie over 0.5 eV beyond the gap, which wasn't calculated.", "The highest power factor is sought among the dopings of 10¹⁷ to 10²¹ per cm³ that give the coefficient the carriers' own sign, and leave the Fermi level within 0.5 eV of the gap. At 300, 600 and 900 K it is still rising at one of those limits. At 300 and 600 K its coefficient is under 100 μV/K in size, so the carriers' own conduction of heat would leave a poor thermoelectric."]}, "run_times": {"this_property": ["r²SCAN single point, 2 runs (9 atoms): 10 s (32 k-points) and 11 s (147 k-points) on 4 vCPUs (AMD EPYC).", "r²SCAN single point with band energies, 2 runs (9 atoms, 72 k-points): 11 s (bands at 3 k-points) and 23 s (bands at 63 k-points) on 4 vCPUs (AMD EPYC).", "r²SCAN+SOC single point with band energies, 4 runs (9 atoms, 64 k-points): from 11 s (bands at 6 k-points) to 30 s (bands at 48 k-points) on 16 vCPUs (Intel Xeon), summing to 78 s.", "Gaussian-process model of a hybrid's correction to the bands, 4 runs: 1 to 2 s each on 4 vCPUs (Intel Xeon), summing to 6 s.", "HSE06+SOC single point with band energies, 3 runs (9 atoms, 16 k-points, light settings): from 84 s (bands at 12 k-points) to 1.9 min (bands at 18 k-points) on 16 vCPUs (Intel Xeon), summing to 5.1 min.", "HSE06+SOC single point with band energies, 2 runs (9 atoms, 16 k-points, light settings): 5.7 min (bands at 45 k-points) and 32 min (bands at 109 k-points) on 16 vCPUs (Intel Xeon).", "BoltzTraP2, band interpolation and Boltzmann transport, 3 runs (9 atoms, 13 bands): from 11 s (97 irreducible k-points) to 21 s (130 irreducible k-points) on 4 vCPUs (Intel Xeon), summing to 52 s.", "Together these used 12 vCPU-hours."]}}